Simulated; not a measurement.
{"what": "Modifying a surface, as before an etch: O replaced by 2 F, on bare anatase TiO₂(101)", "coverage": "2 exchanges in the cell, which is 1.7 per nm², or 1/3 for each (1×1) cell of the unreconstructed face", "series": "The coverage changes, through 1, 2, 3, 4, 6 and 9 in the cell.", "method": "Plane-wave PAW DFT in our DFT code, with a smooth cutoff centred on 570 eV, a Γ-centred 2×2 mesh, a dipole correction, and Gaussian smearing of 0.02 eV, extrapolated to zero. Slabs and gases were relaxed in r²SCAN+rVV10. RPBE, rev-vdW-DF2 and HSE06 are single points on the r²SCAN+rVV10 structures and lattice, and of those only rev-vdW-DF2 has dispersion. The cell keeps the untreated lattice, so a modified layer can be strained. Energies have no zero-point, thermal or spin–orbit terms, and none is a barrier. Each slab's energy had a search for lower electronic states, spin-polarised ones included (a lighter one in HSE06). Each gas is the lowest of a few shapes, in each functional's own lowest spin, which needn't be the measured ground state.", "starting_surface": "Ti₄₈O₉₆, over 116.0 Å². The slab was cut from the bulk crystal, with 4 corrugated layers, of which the lowest is held. Its back is bare and relaxed.", "search": "Basin hopping with short anneals, on the learned potentials PET-MAD-XS and PET-MAD-S (1.6), which have no spin, tried 6,363 structures, with the added atoms on the surface, in its bonds and beneath it. The lowest structures with other added elements were also tried here, first on a learned potential. The surface's own atoms could move, but none was added or lost beyond the exchange, which fixes only the net composition. A structure didn't count if a molecule had come off, if two like added atoms had bonded, if one lay among the held atoms, or if it stood over 6 Å above the starting top. DFT calculated 16 of them and relaxed 15, with PET-MAD-S choosing the optimiser's steps. The lowest in this cell needn't be the real surface's form, nor one that it can reach.", "known_errors": "This surface's values haven't been checked against measurements. On elemental metals, r²SCAN+rVV10 overbound 14 measured adatoms by a mean 12% of their bonds (0.41 eV), and RPBE erred by 5%. Against nine measured enthalpies of reactions among main-group gases, the bare electronic energies were off by a mean 2% (0.16 eV) in r²SCAN+rVV10, 8% in RPBE, 5% in rev-vdW-DF2 and 2% in HSE06. Against four of tungsten's fluorides, which also lack spin–orbit coupling, r²SCAN+rVV10 overbound by a mean 7% (0.9 eV). Removal energies haven't been checked against measurements, and aren't etch rates. They can jump by several eV between coverages, with how well the hole heals. Of about 1,600 whose remaining atoms another calculation also reached, a fifth were over 10% lower with the rest in its lowest known form. RPBE's removal energies can be far below the others'. In one test each on Si, TiN and HfO₂, relaxing the slabs in RPBE at its own volume raised them by 1, 5 and 19% (up to 0.65 eV), which closed under a fifth of that difference. A second search, twice as hard and from another seed, ended over 0.05 eV a cell above or below the first in 3 of 78 plain overlayers, and in 33 of 76 rebuilt layers. Those 33 differed by a median 3% of the mean reaction energy (0.04 eV), and four by over 10%. On the same structures and one k-point, VASP differed from our DFT code by a mean 0.7% in both 173 reaction energies (0.01 eV) and 100 removal energies (0.03 eV).", "lowest_structure_in_r²SCAN+rVV10": "The added atoms lie on the surface, and break none of its back bonds.", "reaction_energies_eV (negative is downhill)": [{"reaction": "O(surface) + 2 HF(g) → 2 F(surface) + H₂O(g)", "mean_from_the_starting_surface": {"r²SCAN+rVV10": -1.56, "RPBE": -1.06, "rev-vdW-DF2": -1.32, "HSE06": -1.34}, "methods_on_its_sign": "they agree", "mean_from_1_to_2_in_the_cell": {"r²SCAN+rVV10": -1.57, "RPBE": -1.09, "rev-vdW-DF2": -1.34, "HSE06": -1.36}}, {"reaction": "O(surface) + F₂(g) → 2 F(surface) + 1/2 O₂(g)", "mean_from_the_starting_surface": {"r²SCAN+rVV10": -4.7, "RPBE": -4.1, "rev-vdW-DF2": -4.32, "HSE06": -4.54}, "methods_on_its_sign": "they agree"}], "taking_off_an_atom": {"about": "The energy to take one atom of the surface into the gas, alone or with ligands from within 5 Å. PET-MAD-S ranked up to 12 unlike atoms that have enough within that reach, mostly with only their own and the nearest others, and DFT relaxed what the easiest of those left behind. That had no further search, so each value is an upper bound on its reaction's energy in this cell. A lone atom was taken from a modified site. Bonds and moves are net changes, since a like atom can drop into the hole. Only these products were tried.", "from_this_surface": [{"leaves_as": "TiF₄(g)", "its_unpaired_electrons_in_r²SCAN+rVV10": 0, "energy_eV": {"r²SCAN+rVV10": 5.8, "RPBE": 2.66, "rev-vdW-DF2": 4.75, "HSE06": 4.82}, "methods_on_the_sign": "they agree", "bonds_cut": {"Ti–O": 5, "Ti–F": 5}, "its_ligands": "It had 1 of its 4 ligands, and took 3 from other atoms.", "atoms_tried": 1, "largest_move_of_the_rest_Å": 0.54}]}, "the_modified_layer": {"about": "All in r²SCAN+rVV10, as means over each group. For the surface's own atoms, two numbers are the values before and after the modification. Bonds are judged by distance. A back bond joins two of the starting surface's atoms, other than H and terminal groups, and counts as broken once it's 25% longer or another atom has gone into it. ICOHP (more negative for a stronger covalent bond, and not a bond energy) and the bond order ICOBI come from our DFT code's own, still provisional projection, and compare only between bonds of the same elements. Bader's charges are left out where their basins are in doubt. Löwdin's depend on the projection, and show only trends.", "added_atoms": [{"atoms": "2 F, bonded to 2 Ti", "height_over_those_Å": 1.13, "Bader_charge_e": -0.71, "Löwdin_charge_e": -0.47, "F–Ti": {"length_Å": 1.988, "range_Å": [1.96, 2.02], "ICOHP_eV": -3.23, "ICOBI": 0.39}}, {"atoms": "2 F, bonded to 1 Ti", "height_over_those_Å": 1.71, "Bader_charge_e": -0.59, "Löwdin_charge_e": -0.37, "F–Ti": {"length_Å": 1.76, "ICOHP_eV": -6.27, "ICOBI": 0.94}}], "lowest_and_highest_added_atom_over_the_starting_top_Å": [0.04, 1.13], "mean_distance_to_the_nearest_like_added_atom_Å": {"F": 2.56}, "the_surface's_atoms": [{"atoms": "2 Ti, bonded to 1 F of the added atoms", "rise_Å": -0.18, "Bader_charge_e": [2.33, 2.38], "change_of_Löwdin_charge_e": 0.04, "back_bonds_an_atom": {"before": 6.0, "kept": 5.0, "lost_in_the_exchange": 1.0}, "kept_back_bonds": {"to": "O", "length_Å": [1.999, 1.939], "ICOHP_eV": [-3.76, -4.34], "ICOBI": [0.544, 0.646]}}, {"atoms": "2 Ti, bonded to 2 F of the added atoms", "rise_Å": 0.29, "Bader_charge_e": [2.29, 2.42], "change_of_Löwdin_charge_e": 0.11, "back_bonds_an_atom": {"before": 5.0, "kept": 4.0, "lost_in_the_exchange": 1.0}, "kept_back_bonds": {"to": "O", "length_Å": [1.935, 1.972], "ICOHP_eV": [-4.47, -3.95], "ICOBI": [0.684, 0.588]}}], "broken_back_bonds_in_the_cell": 0}, "levels_eV": {"about": "The edges are the highest filled and lowest empty levels on the mesh, from the vacuum over the top face. The whole slab's are often states of its untreated back. They are a thin slab's, which may be surface states, and aren't the bulk's ionisation energy or electron affinity.", "edges": {"r²SCAN+rVV10": {"before": {"whole_slab": [-7.74, -5.0]}, "after": {"whole_slab": [-8.47, -5.71]}}, "HSE06": {"before": {"whole_slab": [-8.47, -4.59]}, "after": {"whole_slab": [-9.25, -5.36]}}}, "rise_of_the_vacuum_level_over_the_held_atoms'_potential": {"r²SCAN+rVV10": 0.73, "RPBE": 0.71, "rev-vdW-DF2": 0.69, "HSE06": 0.79}}, "other_structures": {"others_that_r²SCAN+rVV10_relaxed_to_within_0.01_to_0.2_eV_a_cell": 5, "some_with_other_sites_or_bonds (which needn't be the next lowest)": [{"r²SCAN+rVV10_energy_above_this_one_eV_a_cell": 0.15, "added_atoms": "2 F bonded to 1 Ti; 1 F bonded to 2 Ti; 1 F bonded to 3 Ti, with at least one of those over 0.6 Å above it. Broken bonds of the surface's own: 0."}]}, "structure": {"about": "Relaxed in r²SCAN+rVV10, in Cartesian Å, and without its 102 deepest atoms.", "cell": [[11.325, 0.0, 0.0], [0.0, 10.247, 0.0], [0.0, 0.0, 32.0]], "added": ["F 5.65 0.50 15.93", "F 3.78 5.63 15.93", "F 5.66 2.82 14.85", "F 3.78 7.94 14.85"], "others": ["O 9.44 2.66 14.80", "O 11.32 7.78 14.80", "O 1.88 2.70 14.77", "O 7.56 7.82 14.77", "Ti 5.64 0.90 14.21", "Ti 3.79 6.02 14.21", "O 11.32 0.54 14.16", "O 9.44 5.66 14.16", "O 7.59 0.58 14.06", "O 1.85 5.70 14.06", "O 5.70 5.74 14.04", "O 3.73 0.61 14.04", "Ti 1.86 1.10 13.93", "Ti 7.57 6.22 13.93", "Ti 9.45 1.06 13.92", "Ti 11.31 6.19 13.92", "O 3.78 4.28 13.41", "O 5.65 9.41 13.41", "O 7.55 4.22 13.39", "O 1.88 9.34 13.39", "Ti 9.43 3.83 13.39", "Ti 0.00 8.95 13.39", "O 9.45 9.35 13.36", "O 11.31 4.22 13.36", "Ti 1.85 3.87 13.35", "Ti 7.58 8.99 13.35", "Ti 5.70 3.90 13.21", "Ti 3.74 9.02 13.21", "O 5.66 2.08 12.53", "O 3.78 7.20 12.53", "O 9.49 2.01 12.42", "O 11.27 7.13 12.42", "O 1.83 2.01 12.41", "O 7.61 7.14 12.41", "O 5.67 4.27 11.37", "O 3.76 9.40 11.37", "O 9.42 4.24 11.34", "O 0.01 9.37 11.34", "O 1.89 4.24 11.34", "O 7.54 9.36 11.34"]}, "second_search": {"method": "A random sample of series was searched again, twice as hard and from another seed, with the same DFT. The rest of this record is the first search's.", "lowest_structure_in_r²SCAN+rVV10": "The added atoms lie on the surface, and break none of its back bonds.", "mean_energy_of O(surface) + 2 HF(g) → 2 F(surface) + H₂O(g), eV": {"r²SCAN+rVV10": -1.56, "RPBE": -1.06, "rev-vdW-DF2": -1.32}, "rise_of_the_vacuum_level_eV": {"r²SCAN+rVV10": 0.73, "RPBE": 0.71, "rev-vdW-DF2": 0.69}}, "run_times": ["r²SCAN+rVV10 relaxation of the starting surface in our DFT code, with other functionals' single points (144 atoms): 764 s on 16 vCPUs (AMD EPYC).", "r²SCAN+rVV10 relaxations of a gas in our DFT code, with other functionals' single points, 5 runs (2 to 5 atoms): 143 to 1,851 s each on 8 vCPUs (AMD EPYC).", "relaxations with the treatment undone, on the learned potential PET-MAD-S (1.6): 328 s on 16 vCPUs (AMD EPYC).", "HSE06 single points in our DFT code, from r²SCAN+rVV10's states (144 atoms): 64 s on one H100.", "basin hopping on the learned potentials PET-MAD-XS and PET-MAD-S (1.6), 4 runs (146 atoms): 1,482 to 2,862 s each on 16 vCPUs (AMD EPYC, Intel Xeon).", "r²SCAN+rVV10 relaxations of a coverage's candidates in our DFT code, with other functionals' single points, 2 runs (146 atoms): 2,565 to 3,341 s each on 16 vCPUs (AMD EPYC).", "relaxations with a learned potential, and not DFT (146 atoms): 3 s on one shared H100.", "r²SCAN+rVV10 relaxations of the surfaces that products leave behind, in our DFT code, with other functionals' single points (141 atoms): 630 s on 16 vCPUs (AMD EPYC).", "HSE06 single points in our DFT code, from r²SCAN+rVV10's states (146 atoms): 88 s on one H200."]}